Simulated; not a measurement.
{"material": "amorphous SiO₂/largely crystalline HfO₂ with an oxide layer of 50% Dy and 50% W", "family": "dipole layers between amorphous silica and largely crystalline hafnia", "design": {"dopant": "Dy", "codopant": "W", "share": 50}, "added_cations_1e14_per_cm2": {"Dy": 3.63, "W": 3.63}, "method": "Learned potentials made this structure. NEP89 quenched the two films, and PET-MAD relaxed them, and then, with every mass set to 25 u, melted the middle of the stack at 5000 K, held it at 3200 K for 4.5 ps, cooled it to 1400 K in 9 ps and then to 100 K, and relaxed it. r²SCAN in our DFT code at 500 eV (PAW, Γ point, dipole correction) then relaxed it for up to 12 steps, towards 0.12 eV/Å. Atoms tagged 0 stayed where the potentials put them, and those tagged 2 moved as one body. The undoped stacks' and crystalline oxides' values were calculated beforehand in our DFT code, with the same PAW files. A threshold shift is the vacuum step of a blank, which is the same stack with a layer of HfO₂, less this stack's. The learned potential is poor for open 4f shells, so it melted Y in place of Dy, and only the DFT relaxation tells the two apart. There Dy is trivalent, with its 4f electrons held in the core, so their levels are left out of the gap.", "check_against_measurements": "This method missed its check: for six elements, differences between mean shifts were 0.32 V off, where 0.25 was allowed and predicting no change gives 0.44. That supports a large change's direction, and not its size. The other quantities are unchecked. Measured with Dy alone, in other stacks: about −0.25 V from a 1 nm cap, of which an unknown share reached the interface (Van Elshocht et al., Journal of Vacuum Science and Technology B 27, 209, 2009). No measured shift was compared for W.", "limits": "There is no silicon channel, gate metal or fixed charge, and the layer was put at the interface by hand. The potentials have no explicit long-range electrostatics. PET-MAD's energies favour large dipoles more than r²SCAN's do, so it probably exaggerates differences between layers. The slab's free faces can set its gap. The melt's height is fixed by an assumed volume for each oxide, which the added thickness mostly repeats.", "note": "This is one small glass. Its step scatters from glass to glass by 0.6 to 1.2 V, depending on the layer, so only the mean of many is a prediction. A state's shares are as our DFT code divides it among the atoms, and another division would give other shares.", "caution": "Some of these results are doubtful; see the notes after them.", "zero_of_the_shifts": "The blank only adds HfO₂ to HfO₂, which should shift nothing, yet its vacuum step lies 0.26 ± 0.05 V from that of the stack with no layer, for an unknown cause. So the zero of these shifts is unsure by about that much, and those from the blank were mostly more negative than the measured ones.", "threshold_shift_of_all_cells_V": {"mean": -0.297, "standard_error": 0.073, "cells": 128, "mean_from_the_stack_with_no_layer": -0.032}, "r2SCAN": {"vacuum_step_hafnia_less_silica_eV": -1.145, "slab_gap_eV": 3.7, "highest_filled_state_shares": {"O": 0.96, "Si": 0.0, "Hf": 0.04, "W": 0.0, "Dy": 0.0}, "lowest_empty_state_shares": {"O": 0.41, "Si": 0.0, "Hf": 0.09, "W": 0.47, "Dy": 0.02}, "threshold_shift_V": -0.026, "largest_force_left_eV_per_angstrom": 0.087, "dopants": {"Dy": {"effective_coordination_number": 5.91, "oxygen_bond_angstrom": 2.29, "share_of_its_oxygens_on_Si": 0.08, "share_of_its_oxygens_on_Hf": 0.62}, "W": {"effective_coordination_number": 4.14, "oxygen_bond_angstrom": 1.808, "share_of_its_oxygens_on_Si": 0.11, "share_of_its_oxygens_on_Hf": 0.39}}, "Si_O_Si_bridges": 45, "oxygens_on_one_Si": 6, "O_O_bonds": 0}, "structure_from_the_learned_potentials": {"cell_angstrom": [10.5, 10.5, 30.0], "elements": "O O O O O Si Si O O O O O O O Si O O Si O O O Si Si Si Si O O Si O O O Si O Si O O O O O O O Si O O O Si O Si O O Si Si O O Si O Si O O Si Si O O O Si O Si O O Si O Si Hf Hf Hf Hf Hf O O O O Hf O O Hf O Hf Hf Hf O O O O Hf O Hf O O O O O O O O O O O O O O O Hf Hf O Hf O Hf O O O Hf O Hf O O O O Hf O Hf O Hf Hf Hf O O O O O O O O O Hf O W W O O O Dy O O O O Dy O O W O O O O Dy O Dy O O W O", "tags": "11101111001111100001111010001011000001101101100001000001001011000110000121212121212221212211122211122221221121121221221211112211111121221221221111111111111111111111111111", "positions_angstrom": [[6.327, 6.019, 17.192], [2.239, 9.024, 10.807], [2.152, 5.065, 10.175], [6.349, 4.383, 5.826], [7.054, 9.001, 9.354], [3.918, 7.472, 13.375], [1.689, 3.992, 11.305], [6.111, 6.67, 9.48], [3.03, 7.819, 6.178], [0.044, 4.913, 8.556], [0.197, 0.113, 10.182], [8.064, 3.704, 12.122], [8.93, 0.119, 14.219], [6.043, 5.183, 11.54], [1.264, 10.193, 11.4], [4.617, 9.996, 6.346], [5.6, 1.878, 5.832], [1.66, 4.864, 8.613], [2.139, 3.711, 7.58], [2.687, 3.788, 12.552], [4.761, 7.319, 11.976], [6.546, 3.666, 11.575], [2.502, 9.421, 9.246], [7.954, 4.515, 6.09], [6.033, 6.719, 11.126], [3.749, 8.804, 8.527], [10.024, 2.492, 7.512], [2.183, 3.877, 5.959], [6.515, 2.956, 10.101], [4.959, 3.397, 7.905], [0.33, 9.893, 12.667], [9.438, 3.157, 11.502], [3.728, 3.622, 5.53], [8.817, 10.15, 6.226], [9.662, 0.844, 5.494], [1.021, 2.878, 5.364], [1.15, 9.013, 8.525], [5.627, 2.973, 12.7], [7.365, 7.581, 11.545], [2.187, 6.271, 8.017], [0.16, 4.175, 11.839], [2.715, 1.605, 10.263], [5.723, 0.973, 8.305], [9.438, 8.429, 9.941], [2.668, 0.532, 9.074], [6.803, 7.678, 8.377], [1.872, 5.429, 5.551], [10.202, 9.527, 9.009], [5.679, 7.827, 7.208], [2.359, 0.873, 11.687], [5.149, 3.364, 6.278], [10.038, 2.383, 5.884], [9.385, 9.998, 7.727], [8.171, 4.303, 7.706], [5.798, 0.552, 6.723], [4.164, 2.263, 10.172], [9.48, 3.697, 8.454], [8.848, 3.365, 5.344], [9.7, 1.738, 12.24], [4.233, 8.568, 7.013], [8.018, 8.785, 10.669], [9.228, 3.057, 9.903], [7.244, 10.468, 6.343], [8.555, 5.945, 5.574], [9.135, 7.288, 6.293], [1.569, 2.729, 10.243], [5.378, 2.37, 9.099], [8.223, 7.359, 7.652], [0.26, 7.228, 6.47], [1.817, 6.752, 6.506], [8.934, 8.699, 5.491], [9.387, 0.216, 12.681], [0.882, 1.287, 24.22], [4.885, 4.707, 20.584], [3.476, 3.037, 23.135], [4.766, 8.072, 20.389], [8.724, 6.537, 23.112], [8.947, 2.813, 20.851], [2.36, 4.786, 22.839], [6.709, 1.93, 17.518], [7.605, 4.788, 22.827], [7.693, 2.797, 19.219], [4.847, 3.041, 24.608], [7.289, 10.031, 24.645], [6.141, 1.285, 24.231], [4.072, 4.937, 18.764], [3.477, 6.539, 23.132], [10.109, 1.265, 20.347], [8.722, 10.037, 23.111], [2.033, 3.035, 24.656], [2.435, 3.713, 16.703], [0.655, 6.662, 19.73], [3.62, 8.11, 18.885], [6.141, 4.787, 24.228], [10.091, 3.037, 24.587], [0.886, 4.784, 24.222], [6.644, 0.775, 19.926], [1.228, 3.791, 18.999], [0.014, 2.304, 16.708], [4.886, 1.293, 22.65], [4.887, 8.287, 22.648], [7.29, 6.537, 24.643], [2.032, 6.537, 24.649], [6.175, 3.221, 20.441], [7.606, 8.286, 22.824], [10.133, 1.29, 22.63], [9.295, 10.034, 20.931], [8.141, 9.868, 16.733], [10.134, 8.291, 22.632], [3.644, 3.114, 21.058], [3.961, 10.077, 20.766], [6.143, 8.284, 24.227], [2.184, 5.483, 19.354], [7.289, 3.038, 24.645], [0.885, 8.288, 24.22], [6.048, 6.354, 20.518], [3.474, 10.04, 23.131], [4.845, 10.04, 24.603], [6.462, 8.455, 19.249], [2.031, 10.038, 24.652], [6.872, 10.168, 18.252], [3.913, 1.187, 14.531], [10.085, 8.213, 20.499], [6.268, 1.011, 15.146], [10.092, 6.538, 24.586], [4.846, 6.539, 24.608], [8.034, 4.718, 18.615], [7.623, 6.6, 19.31], [3.942, 9.039, 13.881], [4.068, 3.019, 13.794], [3.471, 6.369, 20.969], [4.786, 1.616, 16.667], [8.723, 3.038, 23.112], [4.882, 1.491, 20.519], [2.358, 1.289, 22.837], [10.134, 4.785, 22.634], [8.97, 1.292, 18.709], [2.361, 8.291, 22.839], [4.884, 4.792, 22.649], [7.505, 6.313, 14.78], [10.09, 10.043, 24.585], [7.605, 1.286, 22.834], [2.002, 6.289, 17.531], [0.396, 7.505, 17.731], [4.153, 6.434, 14.579], [0.913, 7.16, 14.288], [1.511, 2.492, 17.607], [2.59, 1.098, 16.919], [6.507, 8.992, 14.245], [2.266, 7.358, 13.054], [8.393, 8.525, 15.005], [1.008, 5.546, 14.829], [0.859, 9.065, 18.888], [9.046, 7.959, 18.752], [5.104, 10.199, 17.34], [3.998, 5.452, 16.547], [5.613, 0.271, 12.341], [9.822, 7.41, 13.587], [7.811, 5.461, 16.273], [8.301, 10.018, 11.686], [8.058, 3.763, 15.83], [8.728, 6.762, 20.967], [9.27, 6.479, 16.728], [8.386, 1.487, 15.976], [4.73, 3.547, 15.607], [2.864, 10.134, 18.626], [0.78, 8.223, 15.797], [1.314, 1.278, 19.242], [5.334, 10.327, 13.954], [4.183, 1.742, 18.696]]}, "structure_after_r2SCAN": {"cell_angstrom": [10.5, 10.5, 30.0], "elements": "O O O O O Si Si O O O O O O O Si O O Si O O O Si Si Si Si O O Si O O O Si O Si O O O O O O O Si O O O Si O Si O O Si Si O O Si O Si O O Si Si O O O Si O Si O O Si O Si Hf Hf Hf Hf Hf O O O O Hf O O Hf O Hf Hf Hf O O O O Hf O Hf O O O O O O O O O O O O O O O Hf Hf O Hf O Hf O O O Hf O Hf O O O O Hf O Hf O Hf Hf Hf O O O O O O O O O Hf O W W O O O Dy O O O O Dy O O W O O O O Dy O Dy O O W O", "tags": "11101111001111100001111010001011000001101101100001000001001011000110000121212121212221212211122211122221221121121221221211112211111121221221221111111111111111111111111111", "positions_angstrom": [[5.91, 5.742, 16.751], [2.258, 9.103, 10.799], [2.139, 5.1, 10.166], [6.349, 4.383, 5.826], [7.016, 9.009, 9.316], [3.623, 7.31, 13.09], [1.633, 4.004, 11.239], [6.13, 6.623, 9.43], [3.03, 7.819, 6.178], [0.044, 4.913, 8.556], [0.18, 0.132, 10.157], [8.046, 3.729, 12.087], [8.745, -0.109, 14.08], [5.998, 5.151, 11.504], [1.245, 10.24, 11.378], [4.617, 9.996, 6.346], [5.6, 1.878, 5.832], [1.66, 4.864, 8.613], [2.139, 3.711, 7.58], [2.645, 3.774, 12.451], [4.602, 7.231, 11.774], [6.538, 3.649, 11.529], [2.506, 9.447, 9.227], [7.954, 4.515, 6.09], [5.967, 6.678, 11.062], [3.749, 8.804, 8.527], [10.024, 2.492, 7.512], [2.183, 3.877, 5.959], [6.527, 2.948, 10.054], [4.959, 3.397, 7.905], [0.293, 9.888, 12.619], [9.402, 3.131, 11.488], [3.728, 3.622, 5.53], [8.817, 10.15, 6.226], [9.662, 0.844, 5.494], [1.021, 2.878, 5.364], [1.15, 9.013, 8.525], [5.643, 2.844, 12.581], [7.266, 7.595, 11.502], [2.187, 6.271, 8.017], [0.122, 4.154, 11.797], [2.673, 1.651, 10.174], [5.723, 0.973, 8.305], [9.415, 8.426, 9.927], [2.646, 0.555, 9.01], [6.803, 7.678, 8.377], [1.872, 5.429, 5.551], [10.202, 9.527, 9.009], [5.679, 7.827, 7.208], [2.299, 0.968, 11.627], [5.149, 3.364, 6.278], [10.038, 2.383, 5.884], [9.385, 9.998, 7.727], [8.171, 4.303, 7.706], [5.798, 0.552, 6.723], [4.133, 2.29, 10.136], [9.48, 3.697, 8.454], [8.848, 3.365, 5.344], [9.634, 1.712, 12.247], [4.233, 8.568, 7.013], [7.973, 8.774, 10.622], [9.216, 3.027, 9.887], [7.244, 10.468, 6.343], [8.555, 5.945, 5.574], [9.135, 7.288, 6.293], [1.528, 2.774, 10.128], [5.373, 2.367, 9.088], [8.223, 7.359, 7.652], [0.26, 7.228, 6.47], [1.817, 6.752, 6.506], [8.934, 8.699, 5.491], [9.324, 0.167, 12.615], [0.4, 0.939, 23.76], [4.432, 4.363, 20.147], [2.995, 2.69, 22.676], [4.283, 7.705, 19.92], [8.243, 6.189, 22.652], [8.483, 2.472, 20.415], [1.878, 4.438, 22.38], [6.242, 1.619, 17.176], [7.123, 4.44, 22.368], [7.244, 2.531, 18.802], [4.365, 2.694, 24.149], [6.808, 9.684, 24.186], [5.66, 0.938, 23.772], [3.615, 4.606, 18.347], [2.996, 6.191, 22.673], [9.654, 0.937, 19.881], [8.241, 9.689, 22.651], [1.552, 2.687, 24.197], [2.125, 3.324, 16.306], [0.192, 6.281, 19.298], [3.204, 7.729, 18.376], [5.66, 4.439, 23.769], [9.61, 2.689, 24.127], [0.404, 4.437, 23.762], [6.176, 0.419, 19.517], [0.77, 3.39, 18.571], [-0.345, 2.015, 16.23], [4.405, 0.946, 22.19], [4.405, 7.94, 22.189], [6.809, 6.189, 24.183], [1.55, 6.19, 24.189], [5.701, 2.869, 19.997], [7.124, 7.939, 22.365], [9.652, 0.943, 22.171], [8.845, 9.702, 20.443], [7.694, 9.53, 16.381], [9.653, 7.943, 22.172], [3.172, 2.776, 20.603], [3.478, 9.714, 20.284], [5.661, 7.937, 23.767], [1.702, 5.08, 18.94], [6.808, 2.69, 24.185], [0.404, 7.94, 23.76], [5.585, 6.008, 20.072], [2.993, 9.692, 22.672], [4.364, 9.692, 24.144], [5.989, 8.107, 18.808], [1.549, 9.69, 24.193], [6.385, 9.825, 17.844], [3.601, 0.948, 14.259], [9.637, 7.865, 20.044], [5.947, 0.772, 14.798], [9.611, 6.19, 24.127], [4.364, 6.191, 24.149], [7.594, 4.418, 18.167], [7.154, 6.287, 18.868], [3.572, 8.868, 13.616], [3.968, 2.747, 13.498], [2.994, 6.024, 20.517], [4.345, 1.342, 16.317], [8.241, 2.69, 22.652], [4.41, 1.139, 20.076], [1.877, 0.942, 22.377], [9.652, 4.438, 22.174], [8.547, 1.059, 18.213], [1.879, 7.943, 22.379], [4.403, 4.444, 22.19], [7.081, 6.004, 14.295], [9.608, 9.695, 24.126], [7.124, 0.939, 22.374], [1.528, 5.874, 17.118], [-0.033, 7.126, 17.305], [3.82, 6.28, 14.298], [0.63, 6.978, 13.896], [1.134, 2.12, 17.166], [2.127, 0.684, 16.47], [6.168, 8.732, 13.928], [2.006, 7.122, 12.666], [8.069, 8.247, 14.641], [0.641, 5.358, 14.418], [0.428, 8.681, 18.472], [8.608, 7.603, 18.309], [4.644, 9.897, 16.908], [3.581, 5.191, 16.189], [5.303, 0.069, 12.035], [9.554, 7.288, 13.179], [7.374, 5.175, 15.798], [8.242, 10.048, 11.57], [7.648, 3.464, 15.439], [8.257, 6.434, 20.52], [8.828, 6.236, 16.212], [8.05, 1.201, 15.763], [4.46, 3.316, 15.308], [2.401, 9.757, 18.16], [0.483, 7.962, 15.452], [0.852, 0.888, 18.785], [5.029, 10.09, 13.649], [3.65, 1.428, 18.278]]}, "notes_on_the_results": {"known_limit": "Where our DFT code holds a lanthanide's 4f shell in the core, it uses pslibrary's PAW files with an added f projector. That projector was set by agreement with VASP, so a repeat in VASP isn't wholly independent. "}, "run_times": ["melt and quench of 2 cells with the learned potential PET-MAD, 64 runs (170 atoms): 2,054 to 5,430 s each on 4 vCPUs (AMD EPYC, Intel Xeon).", "r²SCAN relaxation in our DFT code, 128 runs (170 atoms): 115 to 960 s each on 16 vCPUs (AMD EPYC, Intel Xeon).", "HSE06 single point in our DFT code, 4 runs (170 atoms): 704 to 1,156 s each on 16 vCPUs (AMD EPYC, Intel Xeon)."]}